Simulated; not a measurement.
{"formula": "TaV2Ru3", "space_group": "P4/mmm", "property": "orbital make-up of the electronic states", "method": {"name": "r²SCAN, with Löwdin's projections of the states", "program": "our DFT code", "known_error": "In our tests on 61 crystals, our DFT code and VASP agreed within 0.05 eV on a centre and 1 point on a share nine times in ten, but another choice of orbitals often changes a share by 10 to 60% of itself, and typically moves a centre by 0.1 eV, or by 0.3 for an early metal's d and 0.7 for a metal's p."}, "notes": ["Our DFT code projects the states on free atoms' orbitals, made orthogonal by Löwdin's method, and our own script averages over energy, so counts and shares are approximate.", "A shell's centre is the mean energy of the middle 80% of its filled states, over all its element's atoms, and its marks are the means around their 10% and 90% points. Its count includes its share of the bonds, so a formally empty shell has one too.", "Energies are from the Fermi level, and states are counted down to −12 eV, or −17 for Ta 5d and V 3d. A shell may have gaps between its marks, so its centre is a mean and needn't be a level. Weight in a distant band can pull a mark far out, and the centre too.", "Densities of states are of both spins, and are converged to about 5%, except beside narrow peaks and in dips. Those at the Fermi level are averaged over about 0.1 eV, so beside a steep edge they take in its tail.", "The rest of the states lies in shells that aren't named, such as most elements' outer s, or in no orbital, as between the atoms. Most metals' empty p shells aren't projected on, so their neighbours' counts and shares take in part of that weight.", "These states are calculated without spin–orbit coupling, which would split Ta 5d."], "values": {"filled_shells": {"Ta 5d": {"electrons_per_atom": 3.9, "centre_eV": -2.47, "lower_mark_eV": -4.9, "upper_mark_eV": -0.4}, "V 3d": {"electrons_per_atom": 3.8, "centre_eV": -3.02, "lower_mark_eV": -5.1, "upper_mark_eV": -0.7}, "Ru 4d": {"electrons_per_atom": 7.3, "centre_eV": -3.37, "lower_mark_eV": -5.2, "upper_mark_eV": -1.4}}, "states_at_the_fermi_level_per_eV_per_atom": 0.74, "mean_states_per_eV_per_atom_in_ranges_from_the_fermi_level": {"−1.5 to 0 eV": 0.66, "−0.3 to 0 eV": 0.62, "0 to 0.3 eV": 1.02, "0 to 1.5 eV": 1.48}, "shares_at_the_fermi_level_percent": {"V 3d": 49, "Ru 4d": 32, "Ta 5d": 11, "the rest": 8}, "states_at_the_fermi_level_per_eV_per_atom_of_its_element": {"Ta 5d": 0.51, "V 3d": 1.08, "Ru 4d": 0.48}}, "structure": {"cell": {"a": 2.937, "c": 9.86}, "sites": [["Ta", "1a", 0, 0, 0], ["V", "2g", 0, 0, 0.3405], ["Ru", "1d", 0.5, 0.5, 0.5], ["Ru", "2h", 0.5, 0.5, 0.2004]], "relaxed_in": "r²SCAN", "starting_structure": "a calculated one from the Alexandria database"}, "ground_state": {"method": "r²SCAN", "program": "our DFT code", "energy_above_hull_meV_per_atom": 47, "magnetic_order": "none"}, "notes_on_the_results": {"notes": ["Within 1.5 eV of the Fermi level the density of states, per eV and atom and averaged over about 0.1 eV, is highest (1.91) at +1.35 eV. Within 1.5 eV of the Fermi level it is lowest (0.39) at −0.90 eV."]}, "run_times": {"this_property": ["Our DFT code, r²SCAN single point with density of states (6 atoms, 576 k-points, 3,388-point k-mesh for the density of states): 29 s on 4 vCPUs (AMD EPYC)."]}}